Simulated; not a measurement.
{"formula": "Tl2ZnCl2F2", "space_group": "C2/m", "property": "spin–orbit splittings at the band edges", "method": {"name": "r²SCAN with spin–orbit coupling", "program": "dft", "known_error": "In our tests on 11 semiconductors with no atom heavier than tellurium, r²SCAN's split-off energies were typically 5% under the measured ones (in Carrier and Wei, arXiv:cond-mat/0403409), while its gaps are usually too narrow, and its spin splittings have had only one test against measurement (Sakano et al., arXiv:1205.3005)."}, "notes": ["The bands, and so the gap, were made self-consistent with spin–orbit coupling, with no atom moved.", "The crystal has an inversion, which with time reversal keeps every level twofold, so no band's spins are split.", "Coordinates of k are in the reciprocal axes of the conventional cell.", "The remaining notes are on the crystal's structure and ground state.", "Without spin–orbit coupling, the gap in r²SCAN+rVV10 of a halide of Tl or Pb is typically about 10% too narrow.", "With spin–orbit coupling a gap in r²SCAN+rVV10 is usually too narrow, so it needn't be nearer the real one than the gap without."], "values": {"r²SCAN_gap_without_the_coupling_eV": 3.9, "r²SCAN_gap_with_the_coupling_eV": 3.74, "valence_top_at": "near k = (1.02, 0.25, −0.35)", "conduction_bottom_at": "near k = (0, 0.46, 0)", "valence_spin_splitting_meV": 0, "valence_spin_splitting_coefficient_α_eV_Å": 0, "conduction_spin_splitting_meV": 0, "conduction_spin_splitting_coefficient_α_eV_Å": 0}, "structure": {"cell": {"a": 12.24, "b": 3.692, "c": 7.612, "beta": 120.17}, "sites": [["Tl", "4i", 0.173, 0, 0.7102], ["Zn", "2a", 0, 0, 0], ["Cl", "4i", 0.447, 0, 0.7437], ["F", "4i", 0.1738, 0, 0.0561]], "relaxed_in": "r²SCAN+rVV10", "starting_structure": "a calculated one from the Alexandria database"}, "ground_state": {"method": "r²SCAN+rVV10", "program": "dft", "energy_above_hull_meV_per_atom": 36, "magnetic_order": "none"}, "notes_on_the_results": {"notes": ["Without the coupling, neither edge is a threefold level that lies clear of the other bands, so no split-off energy is given."]}, "run_times": {"this_property": ["r²SCAN single point, 2 runs (7 atoms): 10 s (60 k-points) and 19 s (288 k-points) on 4 vCPUs (Intel Xeon).", "r²SCAN single point with band energies, 3 runs (7 atoms, 60 k-points): from 8 s (bands at 27 k-points) to 15 s (bands at 134 k-points) on 4 vCPUs (Intel Xeon), summing to 34 s.", "r²SCAN+SOC single point with band energies (7 atoms, 60 k-points, with a search for the band edges over many further k-points): 9 s on 16 vCPUs (Intel Xeon).", "Together these used 6.6 vCPU-minutes."]}}